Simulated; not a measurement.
{"formula": "KAl3(SO4)2(OH)6", "space_group": "R-3m", "property": "relaxed structure and ground state", "method": {"name": "vdW-DF-cx", "program": "VASP 6.6.1", "in_general": "The crystal is relaxed with density functional theory in VASP, a plane-wave PAW code, using vdW-DF-cx, a nonlocal van der Waals functional, with spin. DFT starts from a learned potential's guess (PET-MAD or PET-OMat) where that lies near the starting structure, and from the starting structure too where the guess goes far. A few collinear magnetic orders are tried wherever a moment survives, and the relaxation keeps the starting symmetry unless such an order lowers it. All this is at 0 K, for perfectly ordered crystals, without zero-point energy, spin–orbit coupling or a Hubbard U. VASP gives the energies, forces and stresses, and our own optimiser moves the atoms and the cell, with the stress corrected for the finite cutoff."}, "structure": {"cell": {"a": 7.019, "c": 17.108}, "sites": [["K", "3a", 0, 0, 0], ["Al", "9d", 0.5, 0, 0.5], ["H", "18h", 0.1358, 0.8642, 0.554], ["S", "6c", 0, 0, 0.3054], ["O", "6c", 0, 0, 0.3915], ["O", "18h", 0.1159, 0.8841, 0.7241], ["O", "18h", 0.1262, 0.8738, 0.1399]], "relaxed_in": "vdW-DF-cx", "starting_structure": "a measured one from the Crystallography Open Database", "before_relaxation": {"space_group": "R-3m", "cell": {"a": 7.02, "c": 17.223}, "sites": [["K", "3a", 0, 0, 0], ["Al", "9d", 0.5, 0, 0.5], ["H", "18h", 0.1593, 0.8407, 0.5467], ["S", "6c", 0, 0, 0.3029], ["O", "6c", 0, 0, 0.3871], ["O", "18h", 0.1155, 0.8845, 0.7266], ["O", "18h", 0.1259, 0.8741, 0.1426]]}}, "values": {"volume_Å3_per_atom": 9.36, "density_g_per_cm3": 2.83, "formation_energy_eV_per_atom": -1.912, "band_gap_eV": 5.74, "least_direct_gap_eV": 6.24, "magnetic_order": "none"}, "measured": ["Measured at an unlisted temperature: a = 7.020 Å and c = 17.223 Å (Neues Jahrbuch für Mineralogie, Monatshefte, page 406, 1976; COD 9009284). The relaxed volume is 0.7% smaller. In the measured cell, the relaxed fractional coordinates put every atom but H within 0.08 Å of its measured place, and every H within 0.32 Å. A measured place of H is often rough, above all where it was found with X-rays, which hardly see H and put it too near the atom that it is bonded to."], "notes_on_the_results": {"notes": ["Relaxed KAl₃(SO₄)₂(OH)₆: space group R-3m, 26 atoms in the primitive cell, 9.36 Å³ per atom, 2.83 g/cm³", "Neighbours: K has 12 O (6 at 2.82 and 6 at 2.84 Å) [distorted KO₁₂ icosahedron]. Al has 6 O (4 at 1.89 and 2 at 1.97 Å) [AlO₆ octahedron]. H has 1 O at 0.98 Å, and faces 1 O at 1.90 Å (O–H···O 179°). S has 4 O (1 at 1.47 and 3 at 1.50 Å). O1 has 1 S at 1.47 Å. O2 has 1 S at 1.50 Å, 1 Al at 1.97 Å (S–O–Al 128°) and 1 K at 2.82 Å. O3 has 1 H at 0.98 Å, 2 Al at 1.89 Å (Al–O–Al 137°) and 1 K at 2.84 Å. The shortest K–Al distance is 3.50 Å and Al–Al 3.51 Å.", "DFT ends in this structure both from the starting structure and from a learned potential's guess.", "Formation energy: −1.912 eV per atom, from bcc K (space group Im-3m), fcc Al (space group Fm-3m), H₂ molecules, orthorhombic S₈ (space group Fddd) and O₂ molecules.", "Magnetism: no moments survive from a start with parallel spins.", "Band gap (vdW-DF-cx): 5.74 eV, indirect, from the zone-boundary point k = (0.5, 0, 0.5) to Γ. The least direct gap is 6.24 eV, at Γ. Here k is in the reciprocal axes of the conventional cell."]}, "run_times": {"this_calculation": ["VASP, vdW-DF-cx single point, 3 runs (26 atoms): from 42 s (3×3×3 k-mesh, spin-polarised, light settings) to 1.7 min (108 k-points) on 32 vCPUs (AMD EPYC), summing to 3.3 min.", "The learned potential PET-OMat, finite-difference Hessian to precondition DFT's relaxation, 2 runs (26 atoms): 11 to 19 s each on 4 vCPUs (Intel Xeon).", "VASP, vdW-DF-cx relaxation, 2 runs (26 atoms): 2.0 min (3×3×3 k-mesh, 4 steps) and 6.2 min (16 k-points, 15 steps) on 32 vCPUs.", "VASP, vdW-DF-cx single point with band energies (26 atoms, 50 k-points, bands at 41 k-points): 2.5 min on 32 vCPUs (AMD EPYC).", "Together these used 7.4 vCPU-hours."]}}